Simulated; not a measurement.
{"formula": "PtRhO4", "space_group": "I4_1md", "property": "magnetic ground state among collinear orders", "method": {"name": "r²SCAN", "program": "dft", "known_error": "On oxides and halides that come out as metals without a U in our tests, it told rightly whether a magnet has a net moment or is an antiferromagnet in 25 of 44, and gave moments to 32 of 38 that have no magnetic order. Its competing phases and elements may have used any of our builds. Put on one zero, their energies agreed within 0.13 meV per atom in nine of ten, but about one magnetic run in fifty ended in another state."}, "notes": ["The moments are spins alone, and a site's is that within a sphere whose radius is about 0.4 of its atom's shortest bond. That holds only a third to three quarters of a 4d or 5d ion's spin.", "A label such as O1 counts that element's sites, in the structure's order.", "The values with spin–orbit coupling rest on a further run, with no atom moved and the spins started along c. All the others leave it out.", "Without a U, r²SCAN can turn an insulating oxide or halide with moments into a metal.", "The magnetic orders were compared without spin–orbit coupling, which is strong on Rh, and can change which is lowest.", "r²SCAN can give a metal moments that are too large, or that the real one lacks, and can choose the wrong order."], "caution": "Some of these results are doubtful; see the notes after them.", "structure": {"cell": {"a": 6.384, "c": 6.258}, "sites": [["Pt", "4a", 0, 0, 0], ["Rh", "4a", 0, 0, 0.4955], ["O", "8b", 0, 0.3062, 0.4987], ["O", "8b", 0, 0.3089, 0.9974]], "relaxed_in": "r²SCAN", "starting_structure": "a calculated one from the Alexandria database"}, "values": {"magnetic_order": "ferromagnetic", "kind_of_order_is_decided_in_this_method": false, "net_moment_μB_per_formula_unit": 0.86, "magnetisation_T": 0.16, "site_moments_μB": {"Pt": 0.07, "Rh": 0.33, "O1": 0.13, "O2": 0.05}, "spin_polarisation_at_fermi_level_percent": -33, "with_spin_orbit": {"sizes_of_spin_moments_μB": {"Rh": 0.31}, "net_spin_moment_μB_per_formula_unit": 0.81}, "without_it_on_the_same_k_points": {"sizes_of_spin_moments_μB": {"Rh": 0.34}, "net_spin_moment_μB_per_formula_unit": 0.89}, "list_of_orders": [{"order": "parallel spins", "energy_meV_per_magnetic_atom": 0}, {"order": "spins opposed in 1/4 of the Rh–Rh pairs at 3.55 Å and half at 5.49 Å", "energy_meV_per_magnetic_atom": 2.4}, {"order": "spins opposed in 3/4 of the Rh–Rh pairs at 3.55 Å and half at 5.49 Å (0.2 μB on only half of the Rh)", "energy_meV_per_magnetic_atom": 12.7}, {"order": "spins opposed in all of the Rh–Rh pairs at 5.49 Å (0.3 μB on only half of the Rh)", "energy_meV_per_magnetic_atom": 17.7}]}, "ground_state": {"method": "r²SCAN", "program": "dft", "energy_above_hull_meV_per_atom": 11}, "notes_on_the_results": {"notes": ["By their coarse meshes of k-points, the list's energies can be several meV off.", "The polarisation is averaged over about 0.1 eV, and is negative since it favours the minority spin.", "The magnetic order is undecided, since the lowest states are too close to rank with confidence. One of them has opposed spins and no net moment, and the values are for another.", "This is the lowest state found from eight collinear starts. The list's distances and energies, per Rh, are from rougher runs with fewer k-points, on the structure relaxed from parallel spins. With the two compared states relaxed and with the full k-points, the best other state lies 1.5 meV per Rh higher. The list leaves out the state without moments, which lies at +28."]}}